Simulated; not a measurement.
{"formula": "Y2RhSb", "space_group": "P2_1/m", "property": "relaxed structure and formation energy", "method": {"name": "r²SCAN", "program": "dft", "known_error": "On compounds other than oxides and halides in our tests, it missed measured formation enthalpies by 0.06 eV per atom and volumes by 1.6% on average. Its competing phases and elements may have used any of our builds. Put on one zero, their energies agreed within 0.13 meV per atom in nine of ten, but about one magnetic run in fifty ended in another state."}, "notes": ["A learned potential took the relaxation's first steps, and DFT finished it. No distortion of lower symmetry was looked for, except any that an order of spins or orbitals brings, so the crystal may be unstable against one.", "The values with spin–orbit coupling rest on a further run, with no atom moved. All the others leave it out.", "The hull is built from a list of measured and predicted phases of these elements, in the same method. Most of those were relaxed by a learned potential and then loosely by DFT, which in a few left the potential's cell as it was.", "In our tests the cohesive energies of 22 transition metals missed by 0.4 eV per atom on average, and a compound carries its elements' errors in proportion.", "The states at the Fermi level are averaged over about 0.1 eV.", "A label such as Y1 counts that element's sites, in the structure's order.", "The formation energy is relative to hcp Y (ferromagnetic in r²SCAN, unlike the real metal; the moments lower that metal by about 40 meV per Y atom), fcc Rh and rhombohedral Sb.", "Our list of phases has no other structure of this formula, so none was compared."], "values": {"formation_energy_eV_per_atom": -1.073, "energy_above_hull_meV_per_atom": 64, "cohesive_energy_eV_per_atom": 5.13, "band_gap_eV": 0.0, "states_at_fermi_level_per_eV_per_atom": 0.2, "unenhanced_sommerfeld_coefficient_mJ_per_K2_per_mol_of_atoms": 0.47, "density_g_per_cm3": 6.8, "volume_Å3_per_atom": 24.56, "magnetic_order": "none", "formation_energy_with_spin_orbit_eV_per_atom": -1.072, "band_gap_with_spin_orbit_eV": 0.0, "states_at_fermi_level_with_spin_orbit_per_eV_per_atom": 0.2, "dimensions_of_bonding": 3, "is_polar": false, "nearest_neighbours_Å": {"Y–Rh": 2.86, "Rh–Sb": 2.87}, "neighbours": {"Y1": "3 Rh (2 at 2.86 and 1 at 3.25 Å), 4 Sb (1 at 3.14, 1 at 3.17 and 2 at 3.18 Å) and 5 Y (1 at 3.61, 2 at 3.72 and 2 at 3.76 Å)", "Y2": "4 Rh (2 at 2.90, 1 at 3.07 and 1 at 3.50 Å), 3 Sb (1 at 3.16 and 2 at 3.18 Å) and 5 Y (2 at 3.59, 1 at 3.61 and 2 at 3.76 Å)", "Rh": "7 Y at 2.86 to 3.50 Å and 2 Sb at 2.87 Å", "Sb": "2 Rh at 2.87 Å and 7 Y at 3.14 to 3.18 Å"}, "lowest_mixture_of_other_formulas": [{"formula": "YRh", "space_group": "Pm-3m", "share_of_atoms": 0.5, "formation_energy_eV_per_atom": -0.874, "structure_is_from": "the Materials Project"}, {"formula": "YSb", "space_group": "Fm-3m", "share_of_atoms": 0.5, "formation_energy_eV_per_atom": -1.399, "structure_is_from": "the Materials Project"}], "energy_above_that_mixture_meV_per_atom": 64}, "structure": {"cell": {"a": 6.084, "b": 4.277, "c": 8.128, "beta": 111.74}, "sites": [["Y", "2e", 0.17, 0.25, 0.4015], ["Y", "2e", 0.7472, 0.25, 0.9516], ["Rh", "2e", 0.1286, 0.25, 0.789], ["Sb", "2e", 0.6133, 0.25, 0.2918]], "relaxed_in": "r²SCAN", "before_relaxation": {"source": "a calculated one from the Alexandria database", "space_group": "P2_1/m", "cell": {"a": 6.085, "b": 4.325, "c": 8.095, "beta": 111.75}, "sites": [["Y", "2e", 0.1709, 0.25, 0.4036], ["Y", "2e", 0.7466, 0.25, 0.949], ["Rh", "2e", 0.1316, 0.25, 0.7891], ["Sb", "2e", 0.6116, 0.25, 0.2912]]}}, "notes_on_the_results": {"notes": ["No lower state came from starting with parallel spins.", "It has no gap, as the valence and conduction bands overlap, by at least 0.54 eV.", "With spin–orbit coupling it has no gap, as the valence and conduction bands overlap by at least 0.52 eV. Without it there is none, as they overlap by at least 0.54 eV. The two overlaps come from different k-points, so a change in them needn't all be the coupling's."]}, "run_times": {"relaxation_and_ground_state": ["The learned potential PET-MAD, first guess at the structure, which DFT may not use (8 atoms): 12 s on 4 vCPUs (AMD EPYC).", "r²SCAN single point, 4 runs (8 atoms): from 14 s (168 k-points, light settings) to 24 s (168 k-points, spin-polarised, light settings) on 4 vCPUs (AMD EPYC), summing to 74 s.", "r²SCAN single point (8 atoms, 480 k-points): 10 s on 16 vCPUs (AMD EPYC).", "r²SCAN relaxation (8 atoms, 200 k-points, 6 steps): 16 s on 16 vCPUs (AMD EPYC).", "r²SCAN single point with band energies, 2 runs (8 atoms, 240 k-points): 12 s (bands at 324 k-points) and 23 s (bands at 1,042 k-points) on 16 vCPUs (AMD EPYC).", "r²SCAN single point with band energies, 2 runs (8 atoms, 240 k-points): 17 s (bands at 39 k-points) and 20 s (bands at 15 k-points) on 4 vCPUs (AMD EPYC).", "r²SCAN single point with density of states (8 atoms, 96 k-points, 768-point k-mesh for the density of states): 9 s on 16 vCPUs (AMD EPYC).", "r²SCAN+SOC single point with density of states (8 atoms, 96 k-points, 768-point k-mesh for the density of states): 43 s on 16 vCPUs (AMD EPYC).", "r²SCAN+SOC single point with band energies (8 atoms, 96 k-points, bands at 15 k-points): 8 s on 16 vCPUs (AMD EPYC).", "Together these used 40 vCPU-minutes."]}}